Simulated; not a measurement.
{"formula": "Ga4Sb3As", "space_group": "I-42m", "property": "point defect", "of": {"defect": "interstitial As"}, "method": {"name": "r²SCAN+rVV10 supercell at one k-point, searched from several starting structures in PBEsol, corrected for its size, and set against HSE06's band edges", "program": "VASP 6.6.1, with our DFT code for the band edges and the permittivity, and pydefect 0.10.1 for the correction", "known_error": "This sort of defect wasn't checked systematically, but donors' levels deeper than 0.1 eV were 0.4 eV from measured ones on average, and anion vacancies' 0.6 eV; formation energies were 0.5 eV off for Schottky and Frenkel pairs, nearly all in halides, and a like calculation of neutral oxygen vacancies was 0.8 eV off."}, "notes": ["Charges from +1 to −3 were calculated, in a supercell of 48 atoms whose images lie 11.2 Å apart. There, at one mean-value k-point, away from Γ, VASP relaxed 17 defect structures with PBEsol, and then, with r²SCAN+rVV10, the best at each charge that the defect held. A relaxation stops, often at its first step in the second functional, once it is predicted to gain under 4 meV more in the first or 8 meV in the second, and that gain is counted. One that runs out of steps may have up to 50 meV left. The size correction (after Kumagai and Oba) uses a static permittivity of 14.6, from our DFT code's perturbation theory with r²SCAN. That functional gives this crystal a direct gap of only 0.52 eV, so the permittivity is a rough one, from a coarse k-mesh that avoids the points of high symmetry.", "Each charge's spin was chosen in PBEsol, at a k-point that splits degenerate levels, so a higher one may be the true one. Only its likeliest places were calculated, so a lower one may have been missed. Only the nearest neighbours are listed, so longer bonds may be left out.", "The remaining notes are on the crystal's structure and ground state.", "Without spin–orbit coupling, a narrow gap in r²SCAN+rVV10 of a compound of Sb, Te, Hg or Tl can be too wide as well as too narrow.", "With spin–orbit coupling a gap in r²SCAN+rVV10 is usually too narrow, so it needn't be nearer the real one than the gap without."], "caution": "Some of these results are doubtful; see the notes after them.", "structure": {"cell": {"a": 5.991, "c": 11.97}, "sites": [["Ga", "8i", 0.2371, 0.2371, 0.3794], ["Sb", "2a", 0, 0, 0], ["Sb", "4d", 0, 0.5, 0.25], ["As", "2b", 0, 0, 0.5]], "relaxed_in": "r²SCAN+rVV10", "starting_structure": "a calculated one from the Open Quantum Materials Database"}, "values": {"host_band_gap_eV": 0.87, "stable_charges": [1, -1], "transition_levels": [{"charges": "+1/-1", "above_valence_band_eV": 0.47, "below_conduction_band_eV": 0.4}], "formation_energy_with_fermi_level_at_valence_band_top_eV": {"+1": 2.53, "0": 3.11, "-1": 3.48, "-2": 5.19}, "formation_energy_with_fermi_level_in_mid_gap_eV": 2.97, "growth_for_these_energies": {"favours_the_defect": "most", "chemical_potentials_from_elements_at_0_K_eV": {"As": -0.47}, "in_equilibrium_with": ["the phases into which the crystal would decompose, in its place", "elemental Sb", "solid GaAs from the Materials Project"]}, "opposite_growth": {"chemical_potentials_from_elements_at_0_K_eV": {"As": -0.88}, "in_equilibrium_with": ["the phases into which the crystal would decompose, in its place", "elemental Ga", "solid GaSb from the Materials Project"], "adds_to_formation_energy_eV": 0.41}, "capture_of_a_carrier": {"charge_before": 0, "captures": "electron", "zero_phonon_line_eV": 0.5, "relaxation_energy_eV": 0.29, "mean_phonon_energy_meV": 14, "huang_rhys_factor": 20.1, "classical_barrier_to_nonradiative_capture_eV": 0.04, "emission_peak_if_radiative_eV": null, "emission_width_at_300_K_eV": null}}, "ground_state": {"method": "r²SCAN+rVV10", "program": "our DFT code", "energy_above_hull_meV_per_atom": 15, "magnetic_order": "none"}, "notes_on_the_results": {"notes": ["Aligned by the mean electrostatic potential, HSE06's valence-band top lies 0.14 eV below r²SCAN+rVV10's, and its conduction-band bottom 0.23 eV above r²SCAN+rVV10's, whose gap is 0.50 eV with the supercell's settings. These values leave out spin–orbit coupling, which narrows the ground state's gap by 0.19 eV. Unless it is said below, a deep level stays put while those edges move, so its depth changes by that edge's shift.", "The level (+1/−1) takes more than one electron at once (negative U), and there the charge 0 lies 0.10 eV higher.", "At a charge of −1, it has 2 Ga at 2.37 to 2.42 Å and 1 As at 2.42 Å, and one As atom has moved 1.4 Å away from it. At a charge of +1, it has 1 Ga at 2.35 Å and 2 Sb at 2.60 Å, and one Ga atom has moved 0.7 Å away from it.", "These energies put the crystal 15 meV per atom above its competing phases of other formulas, which is within the functional's error, so it is taken as level with them, which narrows the chemical potentials' range or fixes them. From its element at 0 K, whatever else that would form, it costs 0.47 eV less.", "At a charge of 0 the defect can capture an electron from the conduction-band bottom, which frees 0.50 eV. The atoms then move, by 7.0 amu^½ Å in mass-weighted distance, and give 0.29 eV to phonons, so the emission peaks at 0.21 eV. Of that relaxation, 0.03 eV is the correction for the cell's size, mostly for the ions' polarisation beyond it. The motion and its forces are only those within the cell. By the forces that set off that motion, the phonons' mean energy is 14 meV, and so the Huang–Rhys factor is 20. That makes the band 0.15 eV wide at half its height in the cold, and 0.29 eV at 300 K. The two states' parabolas cross 0.04 eV up, which is the classical barrier to capture without light. Any error in HSE06's gap passes into these energies. This capture is at the level (0/−1), 0.37 eV above the valence-band top and 0.50 eV below the conduction-band bottom. That isn't among the levels above, since the state at a charge of 0 misses being stable by 0.10 eV where it comes nearest. In that state, with one unpaired electron and 53% of the atoms' spin on two As, it has 3 Ga at 2.40 to 2.72 Å and 1 As at 2.47 Å, and one As atom has moved 1.4 Å away from it. Stiff modes rule the phonons' mean energy, so the Huang–Rhys factor is a lower bound. By these energies so much of what the capture frees goes to phonons that it would hardly give light, so its peak and width are only for information. In our tests in GaN, this method's emission peaks were 0.15 to 0.9 eV too low.", "These numbers aren't settled, and are only for information. With the Fermi level at the valence-band top, the formation energy came out at 7.21 eV at a charge of −3."]}, "run_times": {"this_property": ["Our DFT code, r²SCAN single point, 2 runs (8 atoms): 8 s (75 k-points) and 8 s (200 k-points) on 4 vCPUs (Intel Xeon 6975P-C).", "Our DFT code, r²SCAN single point with band energies, 3 runs (8 atoms): from 7 s (147 k-points, bands at 3 k-points) to 19 s (147 k-points, bands at 70 k-points) on 4 vCPUs, summing to 34 s.", "Our DFT code, HSE06 single point with band energies (8 atoms, 75 k-points, bands at 1 k-point): 43 s on 16 vCPUs (AMD EPYC).", "Our DFT code, r²SCAN DFPT permittivity and Born charges with their ground state (8 atoms, 75 k-points): 12 min on 4 vCPUs (AMD EPYC).", "Our DFT code, r²SCAN DFPT Γ-point phonons with their ground state (8 atoms, 75 k-points): 5.8 min on 16 vCPUs (AMD EPYC).", "pydefect, finite-size charge corrections, 21 runs: 2 s each on 4 vCPUs (AMD EPYC), summing to 42 s.", "Its runs, timed or not, include those on the perfect crystal, and any on an element, but not those behind its hull of competing phases."]}}